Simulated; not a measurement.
{"formula": "Na2SnF4", "space_group": "C2/c", "property": "Bader charges", "method": {"name": "r²SCAN, with Bader's analysis of the density", "program": "our DFT code", "known_error": "In our tests on over 100 crystals, our DFT code's and VASP's mean charges of an element differed by 0.01 e in the median, and by about 0.3 e at most, in perchlorates, where our DFT code's match a calculation with all the electrons."}, "notes": ["A Bader charge is not an oxidation state: in a salt it's usually smaller, and in an alloy it also counts how the atoms share the space.", "Our own script averages the atoms' charges, and gives any maximum of the density on a bond between two like atoms of a non-metal or metalloid to those atoms.", "The values leave out spin–orbit coupling.", "The remaining notes are on the crystal's structure and ground state.", "The gap of a halide in r²SCAN is typically 25 to 35% too narrow, by our tests."], "structure": {"cell": {"a": 10.966, "b": 5.86, "c": 7.747, "beta": 121.09}, "sites": [["Na", "8f", 0.1747, 0.1178, 0.3061], ["Sn", "4e", 0, 0.5967, 0.25], ["F", "8f", 0.0332, 0.3113, 0.4345], ["F", "8f", 0.2253, 0.4975, 0.3649]], "relaxed_in": "r²SCAN", "starting_structure": "a calculated one from the Alexandria database"}, "values": {"mean_charges_e": {"Na": 0.9, "Sn": 1.55, "F": -0.84}, "mean_basin_volumes_Å3": {"Na": 8.9, "Sn": 24.3, "F": 16.1}}, "ground_state": {"method": "r²SCAN", "program": "our DFT code", "energy_above_hull_meV_per_atom": 63, "magnetic_order": "none"}, "run_times": {"this_property": ["Our DFT code, r²SCAN single point with Bader charges (14 atoms, 192 k-points): 33 s on 4 vCPUs (Intel Xeon)."]}}